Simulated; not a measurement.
{"formula": "Cs2RbScBi2", "space_group": "Ibam", "property": "Bader charges", "method": {"name": "r²SCAN+rVV10, with Bader's analysis of the density", "program": "our DFT code", "known_error": "In our tests on over 100 crystals, our DFT code's and VASP's mean charges of an element differed by 0.01 e in the median, and by about 0.3 e at most, in perchlorates, where our DFT code's match a calculation with all the electrons."}, "notes": ["A Bader charge is not an oxidation state: in a salt it's usually smaller, and in an alloy it also counts how the atoms share the space.", "Our own script averages the atoms' charges, and gives any maximum of the density on a bond between two like atoms of a non-metal or metalloid to those atoms.", "The values leave out spin–orbit coupling.", "The remaining notes are on the crystal's structure and ground state.", "Without spin–orbit coupling, the gap in r²SCAN+rVV10 of a compound of Pb, Bi or Po can be far wider than the real one, as it is in PbTe and Bi₂Te₃.", "With spin–orbit coupling a gap in r²SCAN+rVV10 is usually too narrow, so it needn't be nearer the real one than the gap without."], "structure": {"cell": {"a": 8.495, "b": 17.155, "c": 7.58}, "sites": [["Cs", "8j", 0.2497, 0.3213, 0], ["Rb", "4a", 0, 0, 0.25], ["Sc", "4b", 0.5, 0, 0.25], ["Bi", "8j", 0.1863, 0.5951, 0]], "relaxed_in": "r²SCAN+rVV10", "starting_structure": "a calculated one from the Alexandria database"}, "values": {"mean_charges_e": {"Cs": 0.69, "Rb": 0.69, "Sc": 1.51, "Bi": -1.79}, "mean_basin_volumes_Å3": {"Cs": 46.2, "Rb": 30.8, "Sc": 15.2, "Bi": 66.5}}, "ground_state": {"method": "r²SCAN+rVV10", "program": "our DFT code", "energy_above_hull_meV_per_atom": 0, "magnetic_order": "none"}, "run_times": {"this_property": ["Our DFT code, r²SCAN+rVV10 single point with Bader charges (12 atoms, 75 k-points): 47 s on 4 vCPUs (AMD EPYC)."]}}